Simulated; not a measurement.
{"formula": "Ag2TiF6", "space_group": "P4_2/mnm", "property": "point defect", "of": {"defect": "Sr on Ag's site"}, "method": {"name": "r²SCAN supercell at one k-point, searched from several starting structures in PBEsol, corrected for its size, and set against HSE06's band edges", "program": "VASP 6.6.1, with our DFT code for the band edges and the permittivity, and pydefect 0.10.1 for the correction"}, "notes": ["Charges from +1 to −1 were calculated, in a supercell of 72 atoms whose images lie 10.4 Å apart. There, at one mean-value k-point, away from Γ, VASP relaxed ten defect structures with PBEsol, and then, with r²SCAN, the best at each charge that the defect held. A relaxation stops, often at its first step in the second functional, once it is predicted to gain under 4 meV more in the first or 8 meV in the second, and that gain is counted. One that runs out of steps may have up to 50 meV left. The size correction (after Kumagai and Oba) uses a static permittivity of 7.8 to 8.9 by axis.", "Only the nearest neighbours are listed, so longer bonds may be left out.", "The remaining notes are on the crystal's structure and ground state.", "r²SCAN puts Cu's and Ag's filled d levels too high, so such a compound's gap is typically 1 to 2 eV too narrow, and can close."], "caution": "Some of these results are doubtful; see the notes after them.", "values": {"stable_charges": null, "transition_levels": null, "formation_energy_with_fermi_level_at_valence_band_top_eV": null, "formation_energy_with_fermi_level_in_mid_gap_eV": null}, "structure": {"cell": {"a": 5.188, "c": 10.321}, "sites": [["Ag", "4e", 0, 0, 0.3406], ["Ti", "2a", 0, 0, 0], ["F", "4f", 0.2548, 0.2548, 0], ["F", "8j", 0.3226, 0.3226, 0.3683]], "relaxed_in": "r²SCAN", "starting_structure": "a calculated one from the Alexandria database"}, "ground_state": {"method": "r²SCAN", "program": "our DFT code", "energy_above_hull_meV_per_atom": 11, "magnetic_order": "none"}, "notes_on_the_results": {"notes": ["The band edges are HSE06's, by our DFT code, 4.2 eV apart. Aligned by the mean electrostatic potential, HSE06's valence-band top lies 1.02 eV below r²SCAN's, and its conduction-band bottom 0.68 eV above r²SCAN's, whose gap is 2.52 eV with the supercell's settings. Unless it is said below, a deep level stays put while those edges move, so its depth changes by that edge's shift.", "The defect's levels aren't settled, since at a charge of −1 a run didn't finish or didn't settle.", "The study goes on without counting those runs of the defect, so none of the numbers below is settled. That leaves no calculated state at a charge of −1, though one there may be stable. It may lie far lower, so any formation energy below may be far too high, and any charge beyond those that were calculated is a guess. As the Fermi level rises through the gap, the defect's charge goes from +1 to 0. (+1/0) lies 3.29 eV above the valence-band top and 0.94 eV below the conduction-band bottom. A missing state could only deepen the donor level.", "At a charge of +1, it has 6 F at 2.40 to 2.47 Å, where Ag had 6 F at 2.38 to 2.52 Å. At a charge of 0, with one unpaired electron and 63% of the atoms' spin on three Ti, it has 6 F at 2.40 to 2.45 Å, where Ag had 6 F at 2.38 to 2.52 Å.", "Formation energy, not settled: 0.91 eV with the Fermi level in mid-gap (−1.20 eV at the valence-band top and 2.08 eV at the conduction-band bottom), under the conditions of growth that favour the defect most, with chemical potentials, counted from the elements at 0 K, of −8.09 eV for Sr and 0.00 eV for Ag, in equilibrium with elemental Ag and solid SrTiF₆ (structure by analogy). Where the energy is below zero, the defect would form until it had moved the Fermi level.", "At a charge of 0 the defect can capture a hole from the valence-band top, which frees 3.29 eV. Its luminescence isn't settled, since its levels aren't, so these numbers are only for information. The atoms then move, by 1.1 amu^½ Å in mass-weighted distance, and give 0.40 eV to phonons, so the emission peaks at 2.88 eV. Of that relaxation, 0.32 eV is the correction for the cell's size, mostly for the ions' polarisation beyond it. The motion and its forces are only those within the cell. By the forces that set off that motion, the phonons' mean energy is 67 meV, and so the Huang–Rhys factor is 6.0. That makes the band 0.39 eV wide at half its height in the cold, and 0.42 eV at 300 K. The two states' parabolas cross 5.2 eV up, which is the classical barrier to capture without light. Any error in HSE06's gap passes into these energies.", "At a charge of −1 at least one starting structure didn't settle, or rearranged the whole cell, and is left out. At a charge of −1 the extra electrons spread widely from each of the search's usual starting structures that settled in PBEsol, whose conduction band lies too low. So four distorted starting structures were relaxed again at a k-point where that band lies 0.07 eV higher. None gave a settled structure with those electrons localised in the gap. A DX centre isn't ruled out.", "The remaining notes are on the crystal's structure and ground state.", "The crystal lies 11 meV per atom above another structure of this formula, one built by analogy with a form of Li₂HfF₆, in space group P-31m."], "on_the_method": {"known_error": "Twenty donors' levels were 0.15 eV from measured ones on average, but the seven deeper than 0.1 eV were 0.4 off and the worst 1.4; formation energies were 0.5 eV off for Schottky and Frenkel pairs, nearly all in halides, and a like calculation of neutral oxygen vacancies was 0.8 eV off."}}, "run_times": {"this_property": ["Our DFT code, r²SCAN single point, 2 runs (18 atoms): 8 s (36 k-points) and 12 s (150 k-points) on 4 vCPUs (Intel Xeon).", "Our DFT code, HSE06 single point with band energies (18 atoms, 75 k-points, bands at 1 k-point): 80 s on 16 vCPUs (Intel Xeon).", "Our DFT code, r²SCAN single point with band energies (18 atoms, 64 k-points, bands at 4 k-points): 11 s on 4 vCPUs (Intel Xeon).", "Our DFT code, r²SCAN DFPT Γ-point phonons, permittivity and Born charges with their ground state (18 atoms, 64 k-points, further k-points of its own for the field's response): 52 s on 16 vCPUs (AMD EPYC).", "pydefect, finite-size charge corrections, 8 runs: 2 to 4 s each on 4 vCPUs (AMD EPYC), summing to 20 s.", "Its runs, timed or not, include those on the perfect crystal, and any on an element, but not those behind its hull of competing phases."]}}